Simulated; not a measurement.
{"series": "Sb in place of O at the dislocations of ZnO", "what_changes": "the dislocation", "about": "These values are gathered from the members' own records, and the series may have further members that aren't given here. A pair of members is compared in the methods that have both. The methods disagree on it if two put it in opposite orders, each by more than any stated margin, and it's otherwise too close to tell if one is within that margin. Signs are counted likewise. A percentage is null where the mean size is within the margin. Agreement between methods doesn't show that they're right.", "quantities": [{"quantity": "the binding energy at the best place found, with the Fermi level at mid-gap unless a note says otherwise, in eV (positive for attraction)", "methods_and_checks": ["Plane-wave PAW DFT, on periodic arrays of dislocations 1 to 4 nm apart. r²SCAN relaxed the structures, and the other methods are single points. This kind of calculation missed its small check against measurements. In Si, r²SCAN binds neutral O 44% and neutral B 90% more strongly than measured, and neutral Au 53% more weakly, though measurements average over sites. A weaker check of sites, mostly against images of nitride alloys, passed with 9 of 10: in eight cases in GaN, AlN and diamond (four from one experiment) r²SCAN puts the solute on the observed side of the core, as its size alone would, and in GaN it picks the dislocation that gathers more Al, but not the one that gathers more Mg. Binding energies in other hosts, and the charge levels, are unchecked."], "members": [{"member": "perfect basal screw dislocation (shuffle set)", "note": "Its charge is +3 at the core and +3 in the perfect crystal. The guest has left its site and is bonded to three or more O, as when it changes places with a neighbour, but only in the perfect crystal. Its record lists doubts.", "r²SCAN": 2.38, "HSE06": 2.66, "dielectric-dependent r²SCAN hybrid": 2.97}, {"member": "threading edge (a-type) dislocation (8 ring)", "note": "Its charge is +3 at the core and +5 in the perfect crystal. The guest has left its site and is bonded to three or more O, as when it changes places with a neighbour, both at the core and in the perfect crystal. Its record lists doubts.", "r²SCAN": 3.97, "HSE06": 3.77, "dielectric-dependent r²SCAN hybrid": 4.08}, {"member": "threading screw (c-type) dislocation", "note": "Its charge is +3 at the core and +5 in the perfect crystal. The guest has left its site and is bonded to three or more O, as when it changes places with a neighbour, both at the core and in the perfect crystal. Its record lists doubts.", "r²SCAN": 5.21, "HSE06": 5.06, "dielectric-dependent r²SCAN hybrid": 5.19}, {"member": "threading mixed (a+c) dislocation", "note": "Its charge is +3 at the core and +5 in the perfect crystal. The guest has left its site and is bonded to three or more O, as when it changes places with a neighbour, but only in the perfect crystal. Its record lists doubts.", "r²SCAN": 4.27, "HSE06": 4.22, "dielectric-dependent r²SCAN hybrid": 4.52}], "agreement": {"margin": 0.03, "all methods": {"on_each_member's_sign": {"agree": 4, "disagree": 0}, "on_each_pair's_order": {"agree": 6, "disagree": 0}}, "HSE06 against r²SCAN": {"on_each_member's_sign": {"agree": 4, "disagree": 0}, "on_each_pair's_order": {"agree": 6, "disagree": 0}, "mean_difference": -0.03, "mean_absolute_difference_as_percent_of_the_mean_size": 4.3, "mean_absolute_difference_in_changes_between_members_as_percent_of_their_mean_size": 17.5}, "dielectric-dependent r²SCAN hybrid against r²SCAN": {"on_each_member's_sign": {"agree": 4, "disagree": 0}, "on_each_pair's_order": {"agree": 6, "disagree": 0}, "mean_difference": 0.233, "mean_absolute_difference_as_percent_of_the_mean_size": 6.1, "mean_absolute_difference_in_changes_between_members_as_percent_of_their_mean_size": 22.4}}}]}